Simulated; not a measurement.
{"formula": "Mg2Rh4GaGe", "space_group": "P4/mmm", "property": "orbital make-up of the electronic states", "method": {"name": "r²SCAN, with Löwdin's projections of the states", "program": "our DFT code", "known_error": "In our tests on 61 crystals, our DFT code and VASP agreed within 0.05 eV on a centre and 1 point on a share nine times in ten, but another choice of orbitals often changes a share by 10 to 60% of itself, and typically moves a centre by 0.1 eV, or by 0.3 for an early metal's d and 0.7 for a metal's p."}, "notes": ["Our DFT code projects the states on free atoms' orbitals, made orthogonal by Löwdin's method, and our own script averages over energy, so counts and shares are approximate.", "A shell's centre is the mean energy of the middle 80% of its filled states, over all its element's atoms, and its marks are the means around their 10% and 90% points. Its count includes its share of the bonds, so a formally empty shell has one too.", "Energies are from the Fermi level, and states are counted down to −12 eV, or −17 for Ga 4s, Ga 4p, Ge 4s and Ge 4p. A shell may have gaps between its marks, so its centre is a mean and needn't be a level. Weight in a distant band can pull a mark far out, and the centre too.", "Densities of states are of both spins, and are converged to about 5%, except beside narrow peaks and in dips. Those at the Fermi level are averaged over about 0.1 eV, so beside a steep edge they take in its tail.", "The rest of the states lies in shells that aren't named, such as most elements' outer s, or in no orbital, as between the atoms. Most metals' empty p shells aren't projected on, so their neighbours' counts and shares take in part of that weight."], "structure": {"cell": {"a": 4.276, "c": 6.052}, "sites": [["Mg", "1a", 0, 0, 0], ["Mg", "1d", 0.5, 0.5, 0.5], ["Rh", "4i", 0, 0.5, 0.247], ["Ga", "1b", 0, 0, 0.5], ["Ge", "1c", 0.5, 0.5, 0]], "relaxed_in": "r²SCAN", "starting_structure": "a calculated one from the Open Quantum Materials Database"}, "values": {"filled_shells": {"Rh 4d": {"electrons_per_atom": 8.6, "centre_eV": -2.66, "lower_mark_eV": -4.7, "upper_mark_eV": -1.2}, "Ga 4s": {"electrons_per_atom": 1.2, "centre_eV": -7.52, "lower_mark_eV": -8.4, "upper_mark_eV": -3.2}, "Ga 4p": {"electrons_per_atom": 2.4, "centre_eV": -3.82, "lower_mark_eV": -5.9, "upper_mark_eV": -1.3}, "Ge 4s": {"electrons_per_atom": 1.4, "centre_eV": -9.88, "lower_mark_eV": -10.7, "upper_mark_eV": -4.9}, "Ge 4p": {"electrons_per_atom": 2.9, "centre_eV": -4.54, "lower_mark_eV": -6.0, "upper_mark_eV": -1.6}}, "states_at_the_fermi_level_per_eV_per_atom": 0.19, "mean_states_per_eV_per_atom_in_ranges_from_the_fermi_level": {"−1.5 to 0 eV": 0.6, "−0.3 to 0 eV": 0.22, "0 to 0.3 eV": 0.15, "0 to 1.5 eV": 0.36}, "shares_at_the_fermi_level_percent": {"Rh 4d": 70, "Ge 4p": 8, "Ga 4p": 7, "Ga 4s": 2, "Ge 4s": 2, "the rest": 11}, "states_at_the_fermi_level_per_eV_per_atom_of_its_element": {"Rh 4d": 0.27, "Ga 4s": 0.031, "Ga 4p": 0.11, "Ge 4s": 0.025, "Ge 4p": 0.13}}, "ground_state": {"method": "r²SCAN", "program": "our DFT code", "energy_above_hull_meV_per_atom": 0, "magnetic_order": "none"}, "notes_on_the_results": {"notes": ["Within 1.5 eV of the Fermi level the density of states, per eV and atom and averaged over about 0.1 eV, is highest (1.57) at the lower end of that range. Within 1.5 eV of the Fermi level it is lowest (0.14) at +0.20 eV."]}, "run_times": {"this_property": ["Our DFT code, r²SCAN single point with density of states (8 atoms, 384 k-points, 2,475-point k-mesh for the density of states): 33 s on 4 vCPUs (AMD EPYC)."]}}